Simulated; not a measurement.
{"formula": "NiP2", "space_group": "C2/c", "property": "a U for most anions' p and metals' d shells, and the gap", "method": {"name": "ACBN0, starting from the crystal as relaxed in r²SCAN", "program": "Octopus 16.4; Quantum ESPRESSO 7.5", "run_in": "PBEsol+U by ACBN0", "as_run": ["Octopus calculated a U, less its J, for each shell below, from its own orbitals and occupations by ACBN0, self-consistently in PBEsol, without spin or spin–orbit coupling and with no atom moved."], "by_quantity": ["band gap: PBEsol with ACBN0's U's"], "in_general": "ACBN0 gives most anions' p shells and most metals' filled or filling d shells a U, from their Hartree–Fock energy, self-consistently in PBEsol without spin–orbit coupling. Its orbitals aren't orthogonalised, which can change gaps by 1 eV. A magnet starts from its ground state's order, and its orbitals' states aren't searched. On 67 crystals, four magnetic, our tests missed measured gaps by 0.5 eV on average, and by up to 2.4. Octopus calculates the U's and the bands, and Quantum ESPRESSO checks the gap with the same U's. Our own scripts read the gaps from them."}, "notes": ["Octopus calculated a U, less its J, for each shell below, from its own orbitals and occupations by ACBN0, self-consistently in PBEsol, without spin or spin–orbit coupling and with no atom moved.", "Hubbard U: Ni 3d 8.05 and P 3p 3.63 eV. No other shell gets one. A state counts towards a U by its share on that shell, so the U is smaller, often by half, where the shell's band mixes with another.", "The band edges were sought on the k-mesh, and at the ground state's own edges and nearest valleys."], "values": {"band_gap_by_ACBN0_in_eV": 0.79, "mean_U_of_the_most_electronegative_anion's_p_shell_by_ACBN0_in_eV": 3.6}, "structure": {"cell": {"a": 6.472, "b": 5.574, "c": 5.596, "beta": 119.16}, "sites": [["Ni", "4c", 0.25, 0.25, 0], ["P", "8f", 0.1953, 0.115, 0.3332]], "relaxed_in": "r²SCAN", "starting_structure": "a measured one from the Crystallography Open Database"}, "notes_on_the_results": {"notes": ["Band gap: those U's give 0.79 eV (Quantum ESPRESSO, which checks it, gives 0.79 eV). It is indirect, and the least direct one is 0.95 eV. In plain PBEsol, on the same structure, the gap is 0.28 eV."]}, "run_times": {"this_calculation": ["Octopus, PBEsol ACBN0 self-consistent DFT+U ground state with a second run without U (6 atoms, 4×4×4 k-mesh, 26×26×34 real-space grid): 6.7 min on 16 vCPUs (Intel Xeon)."]}}